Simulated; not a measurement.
{"formula": "Am2O2At", "space_group": "C2/m", "property": "Bader charges", "method": {"name": "r²SCAN, with Bader's analysis of the density", "program": "our DFT code", "known_error": "In our tests on over 100 crystals, our DFT code's and VASP's mean charges of an element differed by 0.01 e in the median, and by about 0.3 e at most, in perchlorates, where our DFT code's match a calculation with all the electrons."}, "notes": ["Sites are numbered by element in the order of the structure's list, and are given only where an element's atoms differ by 0.05 e or more.", "A Bader charge is not an oxidation state: in a salt it's usually smaller, and in an alloy it also counts how the atoms share the space.", "Our own script averages the atoms' charges, and gives any maximum of the density on a bond between two like atoms of a non-metal or metalloid to those atoms.", "Electrons between the atoms, as in an electride, count as an atom's unless the density has a maximum there.", "The values leave out spin–orbit coupling.", "The remaining notes are on the crystal's structure and ground state.", "Nearly all the compounds of Am and At from which the hull is built are copies of like elements' compounds, so a missing competing phase is likelier than usual.", "Spin–orbit coupling, left out unless a result names it, is strong in At. In our r²SCAN tests it raised four astatides' formation energies by 0.2 eV per At atom, lowered KAtF₄'s by as much, and narrowed the astatides' gaps by up to 0.9 eV.", "A partly filled 5f shell has several states in r²SCAN, and a calculation can end in one that is up to 0.1 eV per atom above the lowest, with another gap and another ranking of the magnetic orders. In our tests, r²SCAN's volumes for metals with moments on americium ran from 4 to 15% too large. In our tests against measurement, r²SCAN bound trivalent americium too weakly, by about 0.8 eV for each Am atom, and tetravalent by 0.4. So it can make americium divalent where it really isn't.", "The ground state's moments on americium are the spins alone, without the orbital moments that spin–orbit coupling brings. In trivalent americium, the usual kind, the orbital moment cancels the spin, so americium may really have no moment.", "DFT can miss strong correlation in the 5f bands of americium, so the real states at the Fermi level may be quite different.", "Without a U, r²SCAN can turn an insulating oxide or halide with moments into a metal.", "r²SCAN can give a metal moments that are too large, or that the real one lacks, and can choose the wrong order."], "caution": "The crystal's structure or ground state is in some doubt; see the notes after the results.", "values": {"mean_charges_e": {"Am": 1.72, "O": -1.35, "At": -0.73}, "charges_of_unlike_sites_e": {"Am1": 1.61, "Am2": 1.82}, "mean_basin_volumes_Å3": {"Am": 21.6, "O": 14.1, "At": 45.3}}, "structure": {"cell": {"a": 12.873, "b": 4.071, "c": 10.037, "beta": 117.37}, "sites": [["Am", "4i", 0.0141, 0, 0.2736], ["Am", "4i", 0.3423, 0, 0.9423], ["O", "4i", 0.1569, 0, 0.9418], ["O", "4i", 0.4705, 0, 0.835], ["At", "4i", 0.3266, 0, 0.3778]], "relaxed_in": "r²SCAN", "starting_structure": "a guess, made by putting other elements into another crystal's structure, with its cell estimated from like compounds, by learned potentials and a fit to DFT's volumes"}, "ground_state": {"method": "r²SCAN", "program": "our DFT code", "energy_above_hull_meV_per_atom": 0, "magnetic_order": "ferromagnetic"}, "notes_on_the_results": {"notes": ["The remaining notes are on the crystal's structure and ground state.", "Spin–orbit coupling takes the ground state's density of states at the Fermi level from 0.41 to 0.94 per eV per atom. So large a change may come from a sharp peak, and is then unreliable."]}, "run_times": {"this_property": ["Our DFT code, r²SCAN single point with Bader charges (10 atoms, 432 k-points, spin-polarised): 41 s on 16 vCPUs (AMD EPYC)."]}}